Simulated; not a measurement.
{"formula": "NiPd3", "space_group": "P4/mmm", "property": "surface energy and work function", "of": {"face": "(0 0 1)", "terminations": ["Pd, with Pd at 2.01 Å and Ni at 3.70 Å beneath it as cut", "Pd, with Ni at 1.68 Å beneath it as cut"]}, "method": {"name": "r²SCAN on a slab", "program": "dft", "known_error": "In our r²SCAN tests on four faces of Fe and Ni, work functions were 0.25 to 1.0 eV too low, and Fe's mean surface energy matched measurement; other magnets' are untested."}, "notes": ["The slab was started in the crystal's magnetic order, and no other was tried at the face.", "The surface stress is rough: in our test on one face of a metal, it went from 0.8 to 1.9 N/m with the mesh and the thickness.", "The moments are sizes, for each element's outermost atoms, however deep those lie. Each is within a sphere whose radius is about 0.4 of its atom's shortest bond, so a change in that bond at the face changes the value by that alone.", "The cut breaks 53.0 Pd–Pd (2.80 Å) bonds per nm², for the two new faces together.", "The slab's two sides differ, so its energy and stress are their means, and any pair of numbers is in the order of the terminations.", "The slab is bare and stoichiometric. A learned potential (PET-OMat) chose its cut and starting positions, from which r²SCAN relaxed it, with its middle held. A reconstruction may have been missed, and no other thickness was tried.", "The remaining notes are on the crystal's structure and ground state.", "r²SCAN can give a metal moments that are too large, or that the real one lacks, and can choose the wrong order."], "structure": {"cell": {"a": 2.747, "c": 7.396}, "sites": [["Ni", "1a", 0, 0, 0], ["Pd", "1b", 0, 0, 0.5], ["Pd", "2h", 0.5, 0.5, 0.2277]], "relaxed_in": "r²SCAN", "starting_structure": "a guess, made by putting other elements into another crystal's structure, and relaxing or resizing it with learned potentials", "slab": {"atoms": 8, "thickness_A": 14.8, "surface_cell": {"a": 2.75, "b": 2.75, "gamma": 90.0}}}, "values": {"mean_surface_energy_J_per_m2": 1.68, "work_function_eV": [5.08, 4.84], "mean_tensile_surface_stress_averaged_over_directions_N_per_m": 1.7, "outer_atoms_move_out_from_slab_middle_A": [{"Pd": -0.05}, {"Pd": -0.02}], "moment_within_spheres_of_topmost_atoms_μB": [{"Pd": 0.14, "Ni": 1.11}, {"Pd": 0.3, "Ni": 1.13}], "their_moment_within_spheres_in_the_crystal_μB": [{"Pd": 0.22, "Ni": 1.12}, {"Pd": 0.36, "Ni": 1.12}]}, "ground_state": {"method": "r²SCAN", "program": "dft", "energy_above_hull_meV_per_atom": 0, "magnetic_order": "ferromagnetic"}, "run_times": {"this_property": ["The learned potential PET-OMat, first guess at the structure, which DFT may not use (4 atoms): 9 s on 4 vCPUs (AMD EPYC).", "The learned potential PET-OMat, screening and relaxations of candidate slabs, 3 runs (at most 96 atoms): from 23 s (1 face) to 2.0 min (14 faces) on 16 vCPUs, summing to 3.1 min.", "r²SCAN relaxation in a fixed cell, 5 runs (spin-polarised, cell with vacuum): from 18 s (8 atoms, 196 k-points, 3 steps) to 3.3 min (32 atoms, 42 k-points, 5 steps) on 16 vCPUs (AMD EPYC), summing to 7.3 min.", "r²SCAN single point, 5 runs (spin-polarised): from 34 s (8 atoms, 1,920 k-points) to 3.9 min (32 atoms, 80 k-points, cell with vacuum) on 16 vCPUs (AMD EPYC), summing to 10 min.", "r²SCAN single point, 4 runs (spin-polarised): from 28 s to 61 s (both of those: 4 atoms, 3,600 k-points) on 4 vCPUs (AMD EPYC), summing to 3.2 min.", "Together these used 5.7 vCPU-hours.", "These runs were for 5 cuts of its faces together."]}}